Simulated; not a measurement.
{"formula": "CaPtSi", "space_group": "P2_13", "property": "surface energy and work function", "of": {"face": "(1 1 0)", "terminations": ["2 Ca, with CaPtSi at 1.12 Å beneath it as cut", "CaPtSi, with PtSi at 0.73 Å beneath it as cut"]}, "method": {"name": "r²SCAN on a slab", "program": "dft", "known_error": "In our r²SCAN tests, work functions were 0.2 eV too low on average and up to 0.7 (37 faces of 16 crystals), and five elements' mean surface energies within 21% of measurement; compounds' are untested."}, "notes": ["The surface stress is rough: in our test on one face of a metal, it went from 0.8 to 1.9 N/m with the mesh and the thickness.", "The slab's two sides differ, so its energy and stress are their means, and any pair of numbers is in the order of the terminations.", "The slab is bare and stoichiometric. A learned potential (PET-OMat) chose its cut and starting positions, from which r²SCAN relaxed it, with its middle held. A reconstruction may have been missed, and no other thickness was tried.", "The values leave out spin–orbit coupling."], "caution": "Some of these results are doubtful; see the notes after them.", "values": {"mean_surface_energy_J_per_m2": 1.25, "work_function_eV": [2.83, 3.66], "mean_tensile_surface_stress_averaged_over_directions_N_per_m": -0.1, "outer_atoms_move_out_from_slab_middle_A": [{"Ca": -0.35}, {"Pt": -0.9, "Si": -0.15, "Ca": 0.08}]}, "structure": {"cell": {"a": 6.345}, "sites": [["Ca", "4a", 0.124, 0.124, 0.124], ["Pt", "4a", 0.8295, 0.8295, 0.8295], ["Si", "4a", 0.4172, 0.4172, 0.4172]], "relaxed_in": "r²SCAN", "starting_structure": "a calculated one from the Materials Project", "slab": {"atoms": 36, "thickness_A": 13.5, "surface_cell": {"a": 6.34, "b": 8.97, "gamma": 90.0}}}, "ground_state": {"method": "r²SCAN", "program": "dft", "energy_above_hull_meV_per_atom": 0, "magnetic_order": "none"}, "notes_on_the_results": {"notes": ["Relaxing moves Pt atoms by up to 1.3 Å, so the values are of a face that has rearranged, and may no longer end as it was cut.", "The cut breaks 10.5 Ca–Ca (3.89 Å), 10.5 Ca–Pt (3.17 to 3.24 Å), 10.5 Ca–Si (3.20 to 3.22 Å) and 3.5 Pt–Si (2.31 Å) bonds per nm², for the two new faces together.", "Another cut of this face gives 1.21 J/m².", "The remaining notes are on the crystal's structure and ground state.", "Only estimates put some other structures of this formula higher, so one may still be lower. They rest partly on a stored DFT result in the DFT code's r²SCAN+rVV10, shifted by a fit to the scale of the DFT code's r²SCAN, and partly on a structure that a learned potential relaxed, and DFT didn't."]}, "run_times": {"this_property": ["The learned potential PET-OMat, first guess at the structure, which DFT may not use (12 atoms): 10 s on 4 vCPUs (Intel Xeon).", "The learned potential PET-OMat, screening and relaxations of candidate slabs, 3 runs (at most 112 atoms): from 46 s (1 face) to 4.2 min (9 faces) on 16 vCPUs (Intel Xeon), summing to 6.3 min.", "r²SCAN relaxation in a fixed cell, 5 runs (cell with vacuum): from 47 s (24 atoms, 36 k-points, 5 steps) to 2.6 min (36 atoms, 30 k-points, 6 steps) on 16 vCPUs (AMD EPYC), summing to 8.5 min.", "r²SCAN single point, 8 runs: from 25 s (12 atoms, 891 k-points) to 2.4 min (36 atoms, 63 k-points, cell with vacuum) on 16 vCPUs (AMD EPYC), summing to 9.2 min.", "Together these used 6.4 vCPU-hours.", "These runs were for 5 cuts of its faces together."]}}